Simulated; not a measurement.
{"formula": "CsOs2O6", "space_group": "Fd-3m", "property": "relaxed structure and ground state", "method": {"name": "vdW-DF2", "program": "VASP 6.6.1", "in_general": "The crystal is relaxed with density functional theory in VASP, a plane-wave PAW code, using vdW-DF2, a nonlocal van der Waals functional, with spin. DFT starts from a learned potential's guess (PET-MAD or PET-OMat) where that lies near the starting structure, and from the starting structure too where the guess goes far. A few collinear magnetic orders are tried wherever a moment survives, and the relaxation keeps the starting symmetry unless such an order lowers it. All this is at 0 K, for perfectly ordered crystals, without zero-point energy, spin–orbit coupling or a Hubbard U. VASP gives the energies, forces and stresses, and our own optimiser moves the atoms and the cell, with the stress corrected for the finite cutoff."}, "values": {"volume_Å3_per_atom": 15.66, "density_g_per_cm3": 7.18, "formation_energy_eV_per_atom": -1.549, "band_gap_eV": 0.0, "magnetic_order": "none"}, "structure": {"origin_choice": 2, "cell": {"a": 10.408}, "sites": [["Cs", "8a", 0.125, 0.125, 0.125], ["Os", "16d", 0.5, 0.5, 0.5], ["O", "48f", 0.4354, 0.125, 0.125]], "relaxed_in": "vdW-DF2", "starting_structure": "a calculated one from the Materials Project", "before_relaxation": {"space_group": "Fd-3m", "origin_choice": 2, "cell": {"a": 10.191}, "sites": [["Cs", "8a", 0.125, 0.125, 0.125], ["Os", "16d", 0.5, 0.5, 0.5], ["O", "48f", 0.436, 0.125, 0.125]]}}, "notes_on_the_results": {"notes": ["Relaxed CsOs₂O₆: space group Fd-3m, 18 atoms in the primitive cell, 15.66 Å³ per atom, 7.18 g/cm³", "Neighbours: Cs has 18 O (6 at 3.23 and 12 at 3.73 Å). Os has 6 O at 1.96 Å [OsO₆ octahedron]. O has 2 Os at 1.96 Å (140° apart) and 3 Cs (1 at 3.23 and 2 at 3.73 Å). The shortest Os–Os distance is 3.68 Å.", "Formation energy: −1.549 eV per atom, from bcc Cs (space group Im-3m), hcp Os (space group P6_3/mmc) and O₂ molecules.", "Magnetism: no moments. No lower state came from starting with parallel or opposed spins.", "Band gap (vdW-DF2): none, so it is a metal. The density of states at the Fermi level, averaged over about 0.1 eV, is 0.35 per eV per atom."]}, "run_times": {"this_calculation": ["VASP, vdW-DF2 single point, 7 runs: from 37 s (18 atoms, 4×4×4 k-mesh, light settings) to 6.9 min (36 atoms, 32 k-points, spin-polarised, light settings) on 32 vCPUs, summing to 17 min.", "The learned potential PET-OMat, finite-difference Hessian to precondition DFT's relaxation (18 atoms): 8 s on 4 vCPUs (AMD EPYC).", "VASP, vdW-DF2 relaxation (18 atoms, 4×4×4 k-mesh, 3 steps): 96 s on 32 vCPUs (AMD EPYC).", "VASP, vdW-DF2 single point with band energies (18 atoms, 6×6×6 k-mesh, bands at 32 k-points): 1.8 min on 32 vCPUs (AMD EPYC).", "Together these used 11 vCPU-hours."]}}